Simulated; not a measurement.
{"formula": "Zn5Te4S", "space_group": "Imm2", "property": "piezoelectric response", "method": {"name": "r²SCAN+rVV10, from the Berry phases and stresses of strained cells, the Born charges and the vibrations at Γ, at 0 K, with the response to a field in r²SCAN", "program": "dft", "known_error": "In our tests of r²SCAN on three crystals like wurtzite, d₃₃ was 2 to 20% from the measured one, and a soft crystal's coefficients, or those whose electrons' and atoms' parts largely cancel, can be much further off."}, "notes": ["The coefficients are the independent ones of one domain, in Voigt's notation, with x along a and y in the plane of a and b. e is for a held strain, and d for a free crystal.", "The values leave out spin–orbit coupling.", "The remaining notes are on the crystal's structure and ground state.", "The gap in r²SCAN+rVV10 is typically 20 to 30% too narrow, by our tests.", "With spin–orbit coupling a gap in r²SCAN+rVV10 is usually too narrow, so it needn't be nearer the real one than the gap without."], "caution": "Some of these results are doubtful; see the notes after them.", "structure": {"cell": {"a": 4.204, "b": 21.059, "c": 5.909}, "sites": [["Zn", "2a", 0, 0, 0], ["Zn", "4d", 0, 0.2007, 0.0522], ["Zn", "4d", 0, 0.4113, 0.0535], ["Te", "4d", 0, 0.0953, 0.2894], ["Te", "4d", 0, 0.3048, 0.2916], ["S", "2b", 0, 0.5, 0.2928]], "relaxed_in": "r²SCAN+rVV10", "starting_structure": "a calculated one, made by putting other elements into a structure from the Materials Project or the Crystallography Open Database and relaxing it with the learned potential PET-OMat"}, "values": {"largest_longitudinal_e_C_per_m2": 0.08, "largest_longitudinal_d_pC_per_N": 0.9, "largest_shear_d_pC_per_N": 1.4, "size_of_hydrostatic_d_pC_per_N": 0.5, "largest_longitudinal_g_mV_m_per_N": 10.3, "largest_thickness_coupling_k2_percent": 0.1, "largest_shear_thickness_coupling_k2_percent": 0.1, "largest_clamped_film_e31f_C_per_m2": 0.06, "largest_harvesting_figure_GPa": 0.0, "e_C_per_m2": {"e15": 0.05, "e24": -0.03, "e31": 0.07, "e32": -0.03, "e33": 0.04}, "d_pC_per_N": {"d15": 1.4, "d24": -0.8, "d31": 0.7, "d32": -0.7, "d33": 0.6}, "elastic_constants_GPa": {"C11": 97.7, "C12": 25.3, "C13": 44.4, "C22": 101, "C23": 45.5, "C33": 77.3, "C44": 36.4, "C55": 36.1, "C66": 17.3}}, "ground_state": {"method": "r²SCAN+rVV10", "program": "dft", "energy_above_hull_meV_per_atom": 30, "magnetic_order": "none"}, "notes_on_the_results": {"notes": ["The longitudinal e is largest in size along (x, y, z) = (0.74, 0.00, 0.67), at +0.08 C/m². Of that, +0.73 comes from the electrons with the atoms held, and −0.65 from the atoms' shifts.", "A plate's most nearly longitudinal thickness vibration has a coupling k² of up to 0.1%, with the plate's normal along (x, y, z) = (0.71, 0.00, 0.71). Along it, the static permittivity with the cell held is 10.3, and the stiffness against stretching is 102 GPa. A shear thickness vibration's k² is up to 0.1%, with the normal along a. Its motion is along (x, y, z) = (0.00, 0.00, 1.00), with an e of 0.05 C/m² in size and a stiffness at zero field of 36.1 GPa. The static permittivity along that normal is 10.5.", "In a film that its substrate holds in the plane, the transverse coefficient e₃₁,f, which is the charge on its faces for a stretch in the plane, is up to 0.06 C/m² in size, with the film's normal along c. With that normal, e₃₁,f is −0.06 C/m² for a stretch along (x, y, z) = (0.00, 1.00, 0.00), against +0.05 for one across that. Of the −0.06, −0.67 comes from the electrons with the atoms held, and +0.61 from the atoms' shifts, to which the vibration at 180 cm⁻¹ (62% Zn and 38% Te, by kinetic energy) gives +0.43. The harvesting figure e₃₁,f²/ε is under 0.1 GPa.", "In size, the largest longitudinal d is 0.9 pC/N, along (x, y, z) = (0.72, 0.00, 0.69). The largest voltage coefficient g of a plate with electrodes on its faces, which is d over the free crystal's permittivity, both along its normal, is 10.3 mV m/N, along (x, y, z) = (0.71, 0.00, 0.70). The largest shear coefficient of any cut is 1.4 pC/N in size, with the field along c, and the shear in the plane normal to the field. The hydrostatic coefficient, which is the polarisation that an equal pressure on all sides gives, is 0.5 pC/N in size. For a field along the polar axis, in whichever sense gives the larger result, the least of the three principal strain coefficients is −0.7 pC/N. That is no further from zero than its error of 0.8 pC/N, so its sign isn't settled.", "No total e here reaches 0.1 C/m², and two programs' values can differ by 0.02 C/m², so e and the figures that follow from it are rough."]}, "run_times": {"this_property": ["r²SCAN+rVV10 finite-difference Γ-point phonons with their ground state (10 atoms, 96 k-points): 2.0 min on 16 vCPUs (AMD EPYC).", "r²SCAN DFPT permittivity and Born charges with their ground state (10 atoms, 96 k-points, 432-point k-mesh for the density and further k-points of its own for the field's response): 1.8 min on 16 vCPUs (AMD EPYC).", "r²SCAN+rVV10 single point with Berry-phase polarisation, 7 runs (10 atoms, 8×8×8 k-mesh): 83 s to 2.5 min each on 16 vCPUs (AMD EPYC), summing to 14 min.", "Together these used 4.8 vCPU-hours."]}}